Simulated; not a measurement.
{"formula": "Nb2Ni3Ga", "space_group": "Fmmm", "property": "Bader charges", "method": {"name": "r²SCAN, with Bader's analysis of the density", "program": "our DFT code", "known_error": "In our tests on over 100 crystals, our DFT code's and VASP's mean charges of an element differed by 0.01 e in the median, and by about 0.3 e at most, in perchlorates, where our DFT code's match a calculation with all the electrons."}, "notes": ["Sites are numbered by element in the order of the structure's list, and are given only where an element's atoms differ by 0.05 e or more.", "A Bader charge is not an oxidation state: in a salt it's usually smaller, and in an alloy it also counts how the atoms share the space.", "Our own script averages the atoms' charges, and gives any maximum of the density on a bond between two like atoms of a non-metal or metalloid to those atoms.", "Electrons between the atoms, as in an electride, count as an atom's unless the density has a maximum there."], "caution": "The crystal's structure or ground state is in some doubt; see the notes after the results.", "structure": {"cell": {"a": 5.238, "b": 8.404, "c": 14.556}, "sites": [["Nb", "8f", 0.25, 0.25, 0.25], ["Nb", "8g", 0.2442, 0, 0], ["Ni", "8i", 0, 0, 0.1683], ["Ni", "16m", 0, 0.2484, 0.4161], ["Ga", "8i", 0, 0, 0.3346]], "relaxed_in": "r²SCAN", "starting_structure": "a calculated one from the Alexandria database"}, "values": {"mean_charges_e": {"Nb": 0.97, "Ni": -0.57, "Ga": -0.23}, "charges_of_unlike_sites_e": {"Ni1": -0.62, "Ni2": -0.54}, "mean_basin_volumes_Å3": {"Nb": 13.6, "Ni": 13.1, "Ga": 13.5}}, "ground_state": {"method": "r²SCAN", "program": "our DFT code", "energy_above_hull_meV_per_atom": 56, "magnetic_order": "none"}, "notes_on_the_results": {"notes": ["The remaining notes are on the crystal's structure and ground state.", "Another structure of this formula, one from the Materials Project in space group P6_3/mmc, lies 33 meV per atom below the crystal."]}, "run_times": {"this_property": ["Our DFT code, r²SCAN single point with Bader charges (12 atoms, 600 k-points): 25 s on 16 vCPUs (Intel Xeon)."]}}